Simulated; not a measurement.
{"series": "decomposition of an adsorbed fragment, as the reaction changes (crystal: GaSb; face: (110); cover of the other sites: none; site: two bonded surface atoms; group's atom: the anion; other atom's group: CH₃)", "what_changes": "the reaction", "about": "These values are gathered from the members' own records, and the series may have further members that aren't given here. A pair of members is compared in the methods that have both. The methods disagree on it if two put it in opposite orders, each by more than any stated margin, and it's otherwise too close to tell if one is within that margin. Signs are counted likewise. A percentage is null where the mean size is within the margin. Agreement between methods doesn't show that they're right.", "quantities": [{"quantity": "the barrier from the lowest earlier minimum on the surface to the saddle, in eV", "methods_and_checks": ["Plane-wave PAW DFT on slabs in the DFT code, with no zero-point terms. A learned potential proposed the structures, r²SCAN+rVV10 converged them, and any other method is a single point on those. This sort of step missed our check against measurements. Against a barrier that we estimated from the measured lifetime of SiH₃ on Si(001) and an assumed prefactor, with zero-point terms added and the lowest of our mechanisms, r²SCAN+rVV10 was 0.34 eV too low (36% of its size). On the same structures the error was 0.34 eV (37%) in HSE06-D3(BJ), 0.53 eV (56%) in rev-vdW-DF2, 0.40 eV (43%) in RPBE. RPBE has no dispersion term, so can put a state that dispersion binds, as it does a large adsorbed molecule, far too high. The methods' agreement is therefore also counted without it."], "members": [{"member": "Al(CH₃)₂* → AlCH₃* + CH₃*, at two bonded surface atoms (Ga–CH₃ and Sb–Al(CH₃)₂)", "note": "Its own record lists a doubt. ", "r²SCAN+rVV10": 0.58, "HSE06-D3(BJ)": 0.58, "rev-vdW-DF2": 0.64, "RPBE": 0.65, "ωB97M-V": 0.61}, {"member": "Ga(CH₃)₂* → GaCH₃* + CH₃*, at two bonded surface atoms (Ga–CH₃ and Sb–Ga(CH₃)₂)", "note": "Its own record lists a doubt.", "r²SCAN+rVV10": 0.97, "HSE06-D3(BJ)": 1.0, "rev-vdW-DF2": 0.89, "RPBE": 0.97}, {"member": "In(CH₃)₂* → InCH₃* + CH₃*, at two bonded surface atoms (Ga–CH₃ and Sb–In(CH₃)₂)", "note": "Its own record lists a doubt. The program warned of one of its states in HSE06-D3(BJ).", "r²SCAN+rVV10": 1.2, "HSE06-D3(BJ)": 1.66, "rev-vdW-DF2": 0.95, "RPBE": 0.81}], "agreement": {"margin": 0.03, "all methods but RPBE": {"on_each_member's_sign": {"agree": 3, "disagree": 0}, "on_each_pair's_order": {"agree": 3, "disagree": 0}}, "all methods": {"on_each_member's_sign": {"agree": 3, "disagree": 0}, "on_each_pair's_order": {"agree": 2, "disagree": 1}}, "HSE06-D3(BJ) against r²SCAN+rVV10": {"on_each_member's_sign": {"agree": 3, "disagree": 0}, "on_each_pair's_order": {"agree": 3, "disagree": 0}, "mean_difference": 0.163, "mean_absolute_difference_as_percent_of_the_mean_size": 17.8, "mean_absolute_difference_in_changes_between_members_as_percent_of_their_mean_size": 74.2}, "rev-vdW-DF2 against r²SCAN+rVV10": {"on_each_member's_sign": {"agree": 3, "disagree": 0}, "on_each_pair's_order": {"agree": 3, "disagree": 0}, "mean_difference": -0.09, "mean_absolute_difference_as_percent_of_the_mean_size": 14.2, "mean_absolute_difference_in_changes_between_members_as_percent_of_their_mean_size": 50.0}, "RPBE against r²SCAN+rVV10": {"on_each_member's_sign": {"agree": 3, "disagree": 0}, "on_each_pair's_order": {"agree": 2, "disagree": 1}, "mean_difference": -0.107, "mean_absolute_difference_as_percent_of_the_mean_size": 16.7, "mean_absolute_difference_in_changes_between_members_as_percent_of_their_mean_size": 74.2}}}, {"quantity": "the largest rise on the whole way from the reactants to the products, any desorption included, in eV", "methods_and_checks": ["Plane-wave PAW DFT on slabs in the DFT code, with no zero-point terms. A learned potential proposed the structures, r²SCAN+rVV10 converged them, and any other method is a single point on those. This sort of step missed our check against measurements. Against a barrier that we estimated from the measured lifetime of SiH₃ on Si(001) and an assumed prefactor, with zero-point terms added and the lowest of our mechanisms, r²SCAN+rVV10 was 0.34 eV too low (36% of its size). On the same structures the error was 0.34 eV (37%) in HSE06-D3(BJ), 0.53 eV (56%) in rev-vdW-DF2, 0.40 eV (43%) in RPBE. RPBE has no dispersion term, so can put a state that dispersion binds, as it does a large adsorbed molecule, far too high. The methods' agreement is therefore also counted without it."], "members": [{"member": "Al(CH₃)₂* → AlCH₃* + CH₃*, at two bonded surface atoms (Ga–CH₃ and Sb–Al(CH₃)₂)", "note": "Its own record lists a doubt. ", "r²SCAN+rVV10": 0.58, "HSE06-D3(BJ)": 0.58, "rev-vdW-DF2": 0.64, "RPBE": 0.65, "ωB97M-V": 0.61}, {"member": "Ga(CH₃)₂* → GaCH₃* + CH₃*, at two bonded surface atoms (Ga–CH₃ and Sb–Ga(CH₃)₂)", "note": "Its own record lists a doubt.", "r²SCAN+rVV10": 0.97, "HSE06-D3(BJ)": 1.0, "rev-vdW-DF2": 0.89, "RPBE": 0.97}, {"member": "In(CH₃)₂* → InCH₃* + CH₃*, at two bonded surface atoms (Ga–CH₃ and Sb–In(CH₃)₂)", "note": "Its own record lists a doubt. The program warned of one of its states in HSE06-D3(BJ).", "r²SCAN+rVV10": 1.2, "HSE06-D3(BJ)": 1.66, "rev-vdW-DF2": 0.95, "RPBE": 0.81}], "agreement": {"margin": 0.03, "all methods but RPBE": {"on_each_member's_sign": {"agree": 3, "disagree": 0}, "on_each_pair's_order": {"agree": 3, "disagree": 0}}, "all methods": {"on_each_member's_sign": {"agree": 3, "disagree": 0}, "on_each_pair's_order": {"agree": 2, "disagree": 1}}, "HSE06-D3(BJ) against r²SCAN+rVV10": {"on_each_member's_sign": {"agree": 3, "disagree": 0}, "on_each_pair's_order": {"agree": 3, "disagree": 0}, "mean_difference": 0.163, "mean_absolute_difference_as_percent_of_the_mean_size": 17.8, "mean_absolute_difference_in_changes_between_members_as_percent_of_their_mean_size": 74.2}, "rev-vdW-DF2 against r²SCAN+rVV10": {"on_each_member's_sign": {"agree": 3, "disagree": 0}, "on_each_pair's_order": {"agree": 3, "disagree": 0}, "mean_difference": -0.09, "mean_absolute_difference_as_percent_of_the_mean_size": 14.2, "mean_absolute_difference_in_changes_between_members_as_percent_of_their_mean_size": 50.0}, "RPBE against r²SCAN+rVV10": {"on_each_member's_sign": {"agree": 3, "disagree": 0}, "on_each_pair's_order": {"agree": 2, "disagree": 1}, "mean_difference": -0.107, "mean_absolute_difference_as_percent_of_the_mean_size": 16.7, "mean_absolute_difference_in_changes_between_members_as_percent_of_their_mean_size": 74.2}}}, {"quantity": "the reaction energy, in eV", "methods_and_checks": ["Plane-wave PAW DFT on slabs in the DFT code, with no zero-point terms. A learned potential proposed the structures, r²SCAN+rVV10 converged them, and any other method is a single point on those. This sort of step missed our check against measurements. Against a barrier that we estimated from the measured lifetime of SiH₃ on Si(001) and an assumed prefactor, with zero-point terms added and the lowest of our mechanisms, r²SCAN+rVV10 was 0.34 eV too low (36% of its size). On the same structures the error was 0.34 eV (37%) in HSE06-D3(BJ), 0.53 eV (56%) in rev-vdW-DF2, 0.40 eV (43%) in RPBE. RPBE has no dispersion term, so can put a state that dispersion binds, as it does a large adsorbed molecule, far too high. The methods' agreement is therefore also counted without it."], "members": [{"member": "Al(CH₃)₂* → AlCH₃* + CH₃*, at two bonded surface atoms (Ga–CH₃ and Sb–Al(CH₃)₂)", "note": "Its own record lists a doubt. ", "r²SCAN+rVV10": 0.4, "HSE06-D3(BJ)": 0.35, "rev-vdW-DF2": 0.38, "RPBE": 0.51}, {"member": "Ga(CH₃)₂* → GaCH₃* + CH₃*, at two bonded surface atoms (Ga–CH₃ and Sb–Ga(CH₃)₂)", "note": "Its own record lists a doubt.", "r²SCAN+rVV10": 0.21, "HSE06-D3(BJ)": 0.24, "rev-vdW-DF2": 0.08, "RPBE": 0.0}, {"member": "In(CH₃)₂* → InCH₃* + CH₃*, at two bonded surface atoms (Ga–CH₃ and Sb–In(CH₃)₂)", "note": "Its own record lists a doubt.", "r²SCAN+rVV10": -0.2, "HSE06-D3(BJ)": -0.2, "rev-vdW-DF2": -0.19, "RPBE": -0.18}], "agreement": {"margin": 0.03, "all methods but RPBE": {"on_each_member's_sign": {"agree": 3, "disagree": 0}, "on_each_pair's_order": {"agree": 3, "disagree": 0}}, "all methods": {"on_each_member's_sign": {"agree": 2, "disagree": 0, "too_close_to_tell": 1}, "on_each_pair's_order": {"agree": 3, "disagree": 0}}, "HSE06-D3(BJ) against r²SCAN+rVV10": {"on_each_member's_sign": {"agree": 3, "disagree": 0}, "on_each_pair's_order": {"agree": 3, "disagree": 0}, "mean_difference": -0.00667, "mean_absolute_difference_as_percent_of_the_mean_size": 9.9, "mean_absolute_difference_in_changes_between_members_as_percent_of_their_mean_size": 13.3}, "rev-vdW-DF2 against r²SCAN+rVV10": {"on_each_member's_sign": {"agree": 3, "disagree": 0}, "on_each_pair's_order": {"agree": 3, "disagree": 0}, "mean_difference": -0.0467, "mean_absolute_difference_as_percent_of_the_mean_size": 19.8, "mean_absolute_difference_in_changes_between_members_as_percent_of_their_mean_size": 23.3}, "RPBE against r²SCAN+rVV10": {"on_each_member's_sign": {"agree": 2, "disagree": 0, "too_close_to_tell": 1}, "on_each_pair's_order": {"agree": 3, "disagree": 0}, "mean_difference": -0.0267, "mean_absolute_difference_as_percent_of_the_mean_size": 42.0, "mean_absolute_difference_in_changes_between_members_as_percent_of_their_mean_size": 53.3}}}]}